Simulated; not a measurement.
{"formula": "Ba2ZnSbN", "space_group": "P2_1/m", "property": "dielectric response", "method": {"name": "r²SCAN perturbation theory for the field, and r²SCAN+rVV10 finite displacements for the vibrations, at 0 K", "program": "dft", "known_error": "In our tests against measurements, in r²SCAN, electronic permittivities of main-group and closed-shell compounds were typically 4% too high (65 crystals), and static ones from 20 to 40 were 16% off (20, mostly measured at room temperature)."}, "notes": ["In our tests on crystals that have gaps under 1.5 eV and no Pb or Bi, the electronic permittivity was up to 40% off.", "The indices and the reflectance, at normal incidence, hold well below the gap and above the vibrations, and the polarisability is by Clausius and Mossotti's relation. A single permittivity is a mean over directions, and the single index and the reflectance follow from the mean electronic permittivity. The principal indices are listed lowest first, and the birefringence is their spread.", "Tensors have x along a and y in the plane of a and b, and a Born tensor is that of the atom at its site's listed position, with a row for each direction of the field. An element's sites are numbered in the structure's order.", "The listed frequencies are harmonic, at Γ and transverse, with each degenerate set given once. Stability away from Γ wasn't calculated.", "The values leave out spin–orbit coupling.", "The remaining notes are on the crystal's structure and ground state.", "Without spin–orbit coupling, a narrow gap in r²SCAN+rVV10 of a compound of Sb, Te, Hg or Tl can be too wide as well as too narrow."], "caution": "Some of these results are doubtful; see the notes after them.", "values": {"static_permittivity": 21.7, "electronic_permittivity": 8.65, "ionic_permittivity": 13.1, "refractive_index": 2.94, "principal_refractive_indices": [2.634, 2.834, 3.312], "birefringence": 0.678, "reflectance_below_the_gap": 0.243, "electronic_polarisability_Å3_per_formula_unit": 24.2, "static_permittivity_tensor": [[15.1, 0, 0.5], [0, 32.4, 0], [0.5, 0, 17.6]], "electronic_permittivity_tensor": [[7.84, 0, 0.42], [0, 11.0, 0], [0.42, 0, 7.13]], "born_charges_e": [{"site": "Ba1", "mean": 2.65, "tensor": [[2.5, 0, -0.1], [0, 2.75, 0], [-0.17, 0, 2.72]]}, {"site": "Ba2", "mean": 2.77, "tensor": [[3.0, 0, 0.32], [0, 2.52, 0], [0.29, 0, 2.79]]}, {"site": "Zn", "mean": 1.36, "tensor": [[1.38, 0, 0.57], [0, 2.52, 0], [0.58, 0, 0.17]]}, {"site": "Sb", "mean": -2.97, "tensor": [[-2.61, 0, -0.03], [0, -3.93, 0], [0.01, 0, -2.37]]}, {"site": "N", "mean": -3.81, "tensor": [[-4.26, 0, -0.76], [0, -3.87, 0], [-0.71, 0, -3.3]]}], "infrared_active_frequencies_cm-1": [65, 75, 84, 89, 105, 113, 129, 174, 201, 207, 255, 556], "permittivity_that_each_adds": [0.01, 0.05, 3.79, 1.86, 1.71, 0.54, 0.03, 0.73, 0.06, 2.63, 1.1, 0.57], "other_optical_frequencies_cm-1": [51, 60, 64, 75, 79, 82, 94, 111, 118, 132, 174, 189, 215, 257, 566], "highest_polar_longitudinal_frequency_cm-1": 614}, "structure": {"cell": {"a": 7.335, "b": 4.35, "c": 9.362, "beta": 108.84}, "sites": [["Ba", "2e", 0.1893, 0.25, 0.3709], ["Ba", "2e", 0.201, 0.25, 0.9654], ["Zn", "2e", 0.5541, 0.25, 0.7582], ["Sb", "2e", 0.6644, 0.25, 0.3005], ["N", "2e", 0.8281, 0.25, 0.831]], "relaxed_in": "r²SCAN+rVV10", "starting_structure": "a calculated one from the Alexandria database"}, "ground_state": {"method": "r²SCAN+rVV10", "program": "dft", "energy_above_hull_meV_per_atom": 0, "magnetic_order": "none"}, "notes_on_the_results": {"notes": ["The least direct gap is only 0.78 eV in r²SCAN+rVV10, whose gaps are usually too narrow, so the electronic permittivity and the figures that grow with it may be too large. In our tests r²SCAN's ε∞ was 7% above measurement in GaAs, but 29% in Cu₂O, whose band edge has d states.", "Of the 13.1 that the ions add to the mean permittivity, 3.79 comes from the vibration at 84 cm⁻¹ (kinetic energy 44% Sb, 42% Ba and 12% Zn), 2.63 from that at 207 cm⁻¹ (95% N) and 1.86 from that at 89 cm⁻¹ (69% Sb and 30% Ba). The polar vibrations' mean frequency, weighted by what each adds and taken over inverse squares, is 110 cm⁻¹.", "The lowest optical vibration's kinetic energy is 52% Ba, 28% Sb and 20% Zn, and the highest one's 89% N and 10% Zn.", "The structure's symmetry forbids piezoelectricity."]}, "run_times": {"this_property": ["r²SCAN+rVV10 finite-difference Γ-point phonons with their ground state (10 atoms, 140 k-points): 2.2 min on 16 vCPUs (AMD EPYC).", "r²SCAN DFPT permittivity and Born charges with their ground state (10 atoms, 140 k-points, further k-points of its own for the field's response): 2.6 min on 16 vCPUs (AMD EPYC).", "Together these used 77 vCPU-minutes."]}}